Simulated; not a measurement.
{"formula": "In2O3", "space_group": "Ia-3", "property": "a dopant's or impurity's charge states, levels and formation energy", "of": {"defect": "interstitial Pt"}, "series": ["Guests between the atoms in In2O3 (Ia-3)", "Pt between the atoms in different crystals"], "results": {"r²SCAN": {"method": {"name": "r²SCAN supercell at one k-point, searched from several starting structures in PBEsol, corrected for its size, and set against HSE06's band edges, with the energies of the states that are stable or nearly so from a larger supercell of 160 atoms", "program": "VASP 6.6.1 for the supercells and the alignment of the band edges, and our DFT code for the host's permittivities, gap in HSE06 and competing phases, with our own scripts for the search, the relaxations and the size correction", "known_error": "As it's run here, against 10 measured levels of interstitials (all in Si or Ge), this method was 0.08 eV off on average, or 7% of the gap (18% at worst), where guessing mid-gap is 27% off. Any that it didn't find in the gap (2) count as at its edge. That passed our mark. As it's run here, against 33 measured levels of 4d and 5d metals on a site (21 in Si or Ge), this method was 0.18 eV off on average, or 14% of the gap (35% at worst), and mostly too high, where guessing mid-gap is 26% off. Any that it didn't find in the gap (5) count as at its edge. That passed our mark. The tests of the method as it's run here weren't blind: the calculation, and our rules for which values count, were refined after results on those cases had been seen, though nothing was fitted to them. Formation energies were checked only for 8 interstitial 3d metals in Si, and were 0.43 eV (16%) from measured ones on average, and mostly too low.", "formation_energies": "They are VASP's, all lowered by 0.27 eV, which is our DFT code's difference from it on single points at a charge of +4, each with its own elements. That is because VASP's PAW files here are lighter."}, "values": {"host_band_gap_in_HSE06_eV": 2.6, "stable_charges": [4, 3, 2, 1, 0], "further_charges_may_be_stable": true, "transition_levels": [{"charges": "+4/+3", "above_valence_band_eV": 1.31, "below_conduction_band_eV": 1.3}, {"charges": "+3/+2", "above_valence_band_eV": 1.5, "below_conduction_band_eV": 1.11}, {"charges": "+2/+1", "rests_on": "a hydrogen-like model with r²SCAN's band mass", "above_valence_band_eV": 2.5, "below_conduction_band_eV": 0.1, "kind": "shallow donor"}, {"charges": "+1/0", "rests_on": "a hydrogen-like model with r²SCAN's band mass", "above_valence_band_eV": 2.58, "below_conduction_band_eV": 0.03, "kind": "shallow donor"}], "formation_energy_with_fermi_level_at_valence_band_top_eV": {"+4": -2.66, "+3": -1.35, "+2": 0.15, "+1": 2.65, "0": 5.23}, "formation_energy_with_fermi_level_in_mid_gap_eV": null, "growth_for_these_energies": {"favours_the_defect": "most", "chemical_potentials_from_elements_at_0_K_eV": {"Pt": 0.0}, "in_equilibrium_with": ["elemental Pt"]}, "unpaired_electrons": {"+4": 0, "+3": 1, "+2": 0}, "capture_of_a_carrier": {"charge_before": 3, "captures": "hole", "zero_phonon_line_eV": 1.31, "relaxation_energy_eV": 1.18, "mean_phonon_energy_meV": null, "huang_rhys_factor": null, "classical_barrier_to_nonradiative_capture_eV": 0.0, "emission_peak_if_radiative_eV": null, "emission_width_at_300_K_eV": null}}, "bader_charges": {"method": "Bader's partition of r²SCAN's density in our DFT code, on VASP's structures and spins, in units of e. They are usually much smaller than formal charges.", "by_the_cell's_charge": {"+4": {"guest": 1.36, "nearest_neighbours": [{"element": "O", "count": 6, "mean_charge": -1.14, "in_the_perfect_crystal": -1.3}]}, "+3": {"guest": 1.01, "nearest_neighbours": [{"element": "O", "count": 6, "mean_charge": -1.17, "in_the_perfect_crystal": -1.3}]}, "+2": {"guest": 0.69, "nearest_neighbours": [{"element": "O", "count": 4, "mean_charge": -1.17, "in_the_perfect_crystal": -1.3}]}}}, "second_code": {"method": "Our DFT code repeated the stable states in r²SCAN as single points on VASP's structures and spins, with its own PAW files and its own energies of the elements. It then searched each for a lower electronic state, with the spin free and the atoms held. The structures, the band edges, any change in a larger supercell and any hydrogen-like estimate are taken from the first calculation, so those aren't checked.", "levels_above_valence_band": {"(+4/+3)": {"VASP_eV": 1.31, "dft_eV": 1.39, "difference_as_percent_of_the_gap": 3.1}, "(+3/+2)": {"VASP_eV": 1.5, "dft_eV": 1.46, "difference_as_percent_of_the_gap": -1.6}}, "search_by_charge": {"+4": "It found no state more than 0.05 eV lower.", "+3": "It found no state more than 0.05 eV lower.", "+2": "It found no state more than 0.05 eV lower."}}, "g0w0": {"method": "Our DFT code ran G₀W₀ from r²SCAN, without spin–orbit coupling, on the host's own cell, with a k-mesh of 2×2×2, and on the defect's closed shells, with the supercell's 80 sites and one k-point. A closed shell's quasiparticle gives the level with the atoms held, and our own code corrects that for the cell's size, taking its charge as a point. VASP's energy of the relaxation that follows is added where an electron leaves, and subtracted where one arrives. A level that takes several electrons at once is the mean of its steps. These levels weren't converged in the cell's size or checked against measurements, and a d or f level can depend strongly on the functional from which G₀W₀ starts.", "host's_gap_eV": 2.88, "levels": {"(+4/+3)": {"r²SCAN's_level_as_percent_of_HSE06's_gap": 50, "no_value_in_G₀W₀": "A run gave no result."}, "(+3/+2)": {"r²SCAN's_level_as_percent_of_HSE06's_gap": 58, "steps": [{"from_charge": 2, "to_charge": 3, "G₀W₀'s_level_with_the_atoms_held_eV": -0.29, "change_in_a_larger_supercell_eV": 0.28}]}}}}, "HSE06": {"method": {"name": "HSE06 supercell at one k-point, with the atoms relaxed from where r²SCAN left them after a search in PBEsol, and corrected for its size, with r²SCAN's changes of energy in a larger supercell of 160 atoms", "program": "Our DFT code, after the semilocal runs in VASP 6.6.1, with our own scripts for the search, the relaxations and the size correction", "known_error": "As it's run here, against 9 measured levels of interstitials (all in Si or Ge), this method was 0.13 eV off on average, or 12% of the gap (28% at worst), where guessing mid-gap is 26% off. Any that it didn't find in the gap (2) count as at its edge. That missed our pass mark, since it lacked over a fifth of the levels. It gave no value for 1 more. As it's run here, against 33 measured levels of 4d and 5d metals on a site (21 in Si or Ge), this method was 0.12 eV off on average, or 10% of the gap (32% at worst), and mostly too high, where guessing mid-gap is 26% off. Any that it didn't find in the gap (6) count as at its edge. That passed our mark. The tests of the method as it's run here weren't blind: the calculation, and our rules for which values count, were refined after results on those cases had been seen, though nothing was fitted to them."}, "values": {"host_band_gap_eV": 2.61, "stable_charges": [4, 2, 1, 0], "further_charges_may_be_stable": true, "transition_levels": [{"charges": "+4/+2", "above_valence_band_eV": 1.27, "below_conduction_band_eV": 1.34}, {"charges": "+2/+1", "rests_on": "a hydrogen-like model with r²SCAN's band mass", "above_valence_band_eV": 2.51, "below_conduction_band_eV": 0.1, "kind": "shallow donor"}, {"charges": "+1/0", "rests_on": "a hydrogen-like model with r²SCAN's band mass", "above_valence_band_eV": 2.58, "below_conduction_band_eV": 0.03, "kind": "shallow donor"}]}}, "DD-RSH-CAM": {"method": {"name": "DD-RSH-CAM supercell at one k-point, with the atoms relaxed from where r²SCAN left them after a search in PBEsol, and corrected for its size, with r²SCAN's changes of energy in a larger supercell of 160 atoms", "program": "Our DFT code, after the semilocal runs in VASP 6.6.1, with our own scripts for the search, the relaxations and the size correction", "known_error": "As it's run here, against 9 measured levels of interstitials (all in Si or Ge), this method was 0.23 eV off on average, or 20% of the gap (54% at worst), and mostly too high, where guessing mid-gap is 26% off. Any that it didn't find in the gap (2) count as at its edge. That missed our pass mark, since it lacked over a fifth of the levels. It gave no value for 1 more. As it's run here, against 31 measured levels of 4d and 5d metals on a site (21 in Si or Ge), this method was 0.17 eV off on average, or 13% of the gap (32% at worst), and mostly too high, where guessing mid-gap is 25% off. Any that it didn't find in the gap (6) count as at its edge. That passed our mark. It gave no value for 2 more. The tests of the method as it's run here weren't blind: the calculation, and our rules for which values count, were refined after results on those cases had been seen, though nothing was fitted to them."}, "values": {"host_band_gap_eV": 3.68, "stable_charges": [4, 2, 1, 0], "further_charges_may_be_stable": true, "transition_levels": [{"charges": "+4/+2", "above_valence_band_eV": 1.94, "below_conduction_band_eV": 1.73}, {"charges": "+2/+1", "rests_on": "a hydrogen-like model with r²SCAN's band mass", "above_valence_band_eV": 3.58, "below_conduction_band_eV": 0.1, "kind": "shallow donor"}, {"charges": "+1/0", "rests_on": "a hydrogen-like model with r²SCAN's band mass", "above_valence_band_eV": 3.65, "below_conduction_band_eV": 0.03, "kind": "shallow donor"}]}}}, "formation_energy_from_the_elements_in_mid_gap": {"about": "The guest comes from its element at 0 K, and any atom that it replaces returns to its own, so no compound limits their chemical potentials. The Fermi level is in the middle of HSE06's gap, and each method has its own lowest charge there. The elements have r²SCAN's structures and magnetic orders in each method, but for weak moments and moves worth under 0.05 eV, and any change that r²SCAN found in a larger supercell is added in each. Unless it's noted otherwise, the r²SCAN and rev-vdW-DF2 values are VASP's, shifted by our DFT code's difference from it on single points in r²SCAN. The HSE06 value comes from the same code and supercells as its levels, with no dispersion forces. The rev-vdW-DF2 value comes from single points in VASP on r²SCAN's structures and spins, at each charge within 0.5 eV of the lowest in r²SCAN. HSE06's and rev-vdW-DF2's formation energies haven't been checked against measurements. HSE06's value rests on elemental Pt, and a hybrid is poorly suited to a metal with partly filled d bands.", "r²SCAN": {"no_value": "It isn't settled in this method."}, "HSE06": {"program": "our DFT code", "charge": 2, "energy_eV": 2.6, "by_charge_with_fermi_level_at_valence_band_top_eV": {"+4": -2.54, "+2": -0.01}}, "rev-vdW-DF2": {"no_value": "It isn't settled in this method."}}, "explaining_quantities": {"about": "These are for the first supercell, and the charges that came out stable, except those whose energy is only an estimate. Each functional relaxes from the last one's structure, and stops once it's predicted to gain under 8 meV more (16 in r²SCAN, after its first step), so distances may be a few hundredths of an Å off its own minimum, or still the last one's. One k-point can split bonds that should be equal, by as much as 6% for a soft centre in a narrow gap, and so a splitting of that size doesn't show a real distortion. A guest's move off its site may be false too. Orbitals are Kohn–Sham ones at the supercell's one k-point, which misses the band edges, and count from that functional's own valence-band top with no correction for the cell's charge, so they aren't transition levels. The nearest atoms needn't all be bonded.", "host_band_edges_on_r²SCAN's_structure_with_the_mean_potentials_aligned": {"r²SCAN": {"valence_band_top_eV": 0.0, "conduction_band_bottom_eV": 1.66}, "HSE06": {"valence_band_top_eV": -0.75, "conduction_band_bottom_eV": 1.85}}, "host_static_permittivity_in_r²SCAN_principal_values": [10.5, 10.5, 10.5], "r²SCAN": {"moments_and_shares": "within VASP's atomic spheres", "by_charge": {"+4": {"nearest_atoms_Å": {"O": [2.06, 2.06, 2.06, 2.12, 2.12, 2.12]}, "largest_move_of_a_host_atom_Å": 0.63, "the_cell's_moment_μB": 0, "highest_filled_orbital": {"eV": -0.18, "percent_on_the_guest": 5}, "lowest_empty_orbital": {"eV": 2.16, "percent_on_the_guest": 51}}, "+3": {"nearest_atoms_Å": {"O": [2.08, 2.09, 2.14, 2.16, 2.27, 2.49]}, "largest_move_of_a_host_atom_Å": 0.56, "the_cell's_moment_μB": 1, "moment_on_the_guest_μB": 0.52, "highest_filled_orbital": {"eV": 0.81, "percent_on_the_guest": 46}, "lowest_empty_orbital": {"eV": 1.99, "percent_on_the_guest": 52}}, "+2": {"nearest_atoms_Å": {"O": [1.98, 2.04, 2.06, 2.11]}, "largest_move_of_a_host_atom_Å": 0.7, "the_cell's_moment_μB": 0, "highest_filled_orbital": {"eV": 0.39, "percent_on_the_guest": 47}, "lowest_empty_orbital": {"eV": 2.4, "percent_on_the_guest": 8}}}}, "HSE06": {"moments_and_shares": "Hirshfeld's and Voronoi's, in our DFT code", "by_charge": {"+4": {"nearest_atoms_Å": {"O": [2.03, 2.03, 2.03, 2.09, 2.09, 2.09]}, "largest_move_of_a_host_atom_Å": 0.62, "the_cell's_moment_μB": 0, "highest_filled_orbital": {"eV": -0.17, "percent_on_the_guest": 4}, "lowest_empty_orbital": {"eV": 3.22, "percent_on_the_guest": 1}}, "+2": {"nearest_atoms_Å": {"O": [1.95, 2.01, 2.04, 2.07]}, "largest_move_of_a_host_atom_Å": 0.7, "the_cell's_moment_μB": 0, "highest_filled_orbital": {"eV": 0.38, "percent_on_the_guest": 38}, "lowest_empty_orbital": {"eV": 3.4, "percent_on_the_guest": 3}}}}, "DD-RSH-CAM": {"moments_and_shares": "Hirshfeld's and Voronoi's, in our DFT code", "by_charge": {"+4": {"nearest_atoms_Å": {"O": [2.02, 2.02, 2.02, 2.06, 2.06, 2.06]}, "largest_move_of_a_host_atom_Å": 0.59, "the_cell's_moment_μB": 0, "highest_filled_orbital": {"eV": -0.18, "percent_on_the_guest": 3}, "lowest_empty_orbital": {"eV": 4.34, "percent_on_the_guest": 1}}, "+2": {"nearest_atoms_Å": {"O": [1.95, 2.01, 2.04, 2.05]}, "largest_move_of_a_host_atom_Å": 0.71, "the_cell's_moment_μB": 0, "highest_filled_orbital": {"eV": 0.34}, "lowest_empty_orbital": {"eV": 4.51, "percent_on_the_guest": 2}}}}}, "structure": {"host": {"relaxed_in": "r²SCAN", "relaxed_by": "our DFT code", "cell": {"a": 10.157}, "sites": [["In", "8a", 0, 0, 0], ["In", "24d", 0.2839, 0, 0.25], ["O", "48e", 0.0954, 0.1401, 0.6322]], "starting_structure": "a measured one from the Crystallography Open Database"}, "defect_in_r²SCAN": {"supercell_vectors_Å": [[0.0, 0.0, -10.157], [0.0, 10.157, 0.0], [10.157, 0.0, 0.0]], "the_16_nearest_atoms_from_the_guest_by_charge_Å": {"+4": [["O", -2.06, 0.11, 0.12], ["O", 0.13, -2.06, 0.11], ["O", 0.11, 0.12, -2.06], ["O", -0.23, 2.1, 0.07], ["O", 0.07, -0.23, 2.1], ["O", 2.11, 0.07, -0.23], ["In", -1.58, -1.58, -1.58], ["In", 1.83, -1.41, 1.5], ["In", 1.5, 1.83, -1.41], ["In", -1.41, 1.5, 1.83], ["O", -0.2, -2.69, -2.64], ["O", -2.64, -0.2, -2.69], ["O", -2.69, -2.64, -0.2], ["O", 2.87, 0.18, 2.51], ["O", 2.51, 2.87, 0.18], ["O", 0.18, 2.51, 2.87]], "+3": [["O", 0.15, -2.07, 0.09], ["O", 0.15, 0.12, -2.09], ["O", 0.08, -0.23, 2.13], ["O", -0.22, 2.15, 0.04], ["O", -2.26, 0.22, 0.09], ["O", 2.46, 0.13, -0.33], ["In", -1.55, -1.51, -1.58], ["In", 1.9, -1.33, 1.37], ["In", -1.43, 1.49, 1.76], ["In", 1.53, 1.78, -1.41], ["O", -2.66, -2.62, -0.26], ["O", -0.21, -2.67, -2.66], ["O", 0.17, 2.52, 2.82], ["O", -2.6, -0.19, -2.76], ["O", 2.89, 0.22, 2.48], ["O", 2.52, 2.92, 0.14]], "+2": [["O", -1.43, 0.08, -1.36], ["O", 0.88, 1.49, -1.07], ["O", 1.51, -0.35, 1.36], ["O", -1.27, -0.92, 1.4], ["In", -0.18, -2.49, 0.31], ["In", 0.01, 0.86, 2.57], ["O", -1.56, 1.95, 1.27], ["In", -2.82, 0.51, 0.25], ["In", 2.66, 1.11, 0.29], ["In", -0.11, 0.77, -2.9], ["O", 1.3, 2.36, 1.61], ["In", -0.1, 3.26, 0.24], ["O", 1.23, -2.97, -1.24], ["O", 3.57, -0.48, -0.75], ["O", -1.63, -3.22, -0.91], ["O", 1.23, -0.85, -3.43]]}}}, "notes": {"on all the methods": ["Charges from +4 to +2 were calculated, in a supercell of 80 atoms whose images lie 10.2 Å apart. There, at one mean-value k-point, away from Γ, VASP relaxed 54 defect structures with PBEsol, and then, with r²SCAN, the best at each charge that the defect held. A relaxation stops, often at its first step in the second functional, once it is predicted to gain under 4 meV more in the first or 8 meV in the second (16 after its first step), and that gain is counted. One that runs out of steps may have up to 50 meV left. The size correction (after Kumagai and Oba) uses a static permittivity of 10.5. Of the structures in PBEsol, 36 began from random places, at charges of +4, +3 and +2. Where PBEsol left other forms near the best there, the lowest few were relaxed in r²SCAN too. Last, four in PBEsol began from the best structure of a nearby charge. That stage, with its finds carried to nearby charges, lowered the first supercell's own state by 0.19 eV at +2. Since the first supercell's size can decide between close structures, one more of them, at a charge of +2, was relaxed in r²SCAN in a larger one too. For the charge +2 such a structure lies 0.15 eV (6% of HSE06's gap) below the earlier choice there, and 0.09 eV below it in the first supercell. It takes that one's place in both cells. A structure that was replaced didn't go on to the hybrids, in which it could be the lower.", "No charge more positive than +4 was calculated, though it may reach one, so a level may be missing, and the formation energy too high.", "Only its likeliest places and some random ones were calculated, so a lower one may have been missed.", "A guest that takes a host atom's site, and leaves that atom between the others, can count as this defect too, but the search often misses such forms. The values aren't compared with those of the two as separate defects, which may cost less.", "Only the nearest neighbours are listed, so longer bonds may be left out.", "Every value leaves out spin–orbit coupling, which in r²SCAN hardly changes the host's gap. It is strong in the 5d shell of Pt, so any level or spin that involves that shell is less sure.", "The host was relaxed with its symmetry kept. On a coarser k-mesh that both codes took, VASP's gap with the supercell's PAW files differs from our DFT code's in HSE06 by +0.003 eV (+0.1%), and in DD-RSH-CAM by −0.003 eV (−0.1%).", "DD-RSH-CAM's share of exact exchange comes from the electronic permittivity in r²SCAN, and wasn't made self-consistent. Fitted to the screening in the random-phase approximation on r²SCAN's bands, its inverse range is 1.40 Å⁻¹.", "The search can still miss a lower structure. In 91 settled defects of a random sample, twelve further random starting structures at each charge that they held lowered the least energy at some Fermi level by over 0.1 eV in 11, in r²SCAN's first supercell. The median of those falls was 0.4 eV (17% of the gap), and the largest 1.9 eV. Counting unstable charges too, 27 of 424 states fell by over 0.1 eV. This record's values include no such further random structures.", "At a charge of +2, the stage with random starts replaced the search's earlier state, for a gain of under 0.5 eV. That earlier state may not have gone on to any larger supercell or hybrid, where it could be the lower. ", "To scale any error here, 0.1 eV is 3.8% of this crystal's gap in HSE06. The tests and other runs of ours that the methods' notes cite mostly used earlier builds of the programs."], "on r²SCAN": ["Aligned by the mean electrostatic potential, HSE06's valence-band top lies 0.75 eV below r²SCAN's, and its conduction-band bottom 0.19 eV above r²SCAN's, whose gap is 1.66 eV with the supercell's settings. Unless it is said below, a deep level stays put while those edges move, so its depth changes by that edge's shift.", "With r²SCAN, VASP also relaxed the states that are stable or nearly so in a larger supercell, of 160 atoms whose images lie 14.4 Å apart, and corrected them likewise. That changed their energies by −0.41 eV at +4, −0.21 eV at +3 and +0.07 eV at +2. The results include those changes, while the structures and the relaxation that follows a capture are the first cell's. Any other charge takes the change of the nearest one that was repeated, or of that one's earlier structure where the larger cell chose another. Counting from the valence-band top, and with the structures that the larger cell chose, the first cell alone gave (+4/+3) at 1.11 eV; (+3/+2) at 1.22 eV; (+2/+1) shallow, about 0.1 eV from the conduction-band bottom by a hydrogen-like model; (+1/0) shallow, about 0.026 eV from the conduction-band bottom by a hydrogen-like model. A still larger cell might move (+4/+3), (+3/+2) and the formation energy by up to as much again, either way.", "The level (+2/+1) is shallow: no supercell had that charge, and a hydrogen-like model with a calculated band mass of 0.21 free-electron masses binds it by roughly 0.1 eV. The level (+1/0) is shallow: no supercell had that charge, and a hydrogen-like model with a calculated band mass of 0.21 free-electron masses binds it by roughly 0.026 eV.", "At a charge of +4, it has 6 O at 2.06 to 2.12 Å. At a charge of +3, with one unpaired electron and 75% of the atoms' spin on one Pt and one O, it has 6 O at 2.08 to 2.49 Å. At a charge of +2, it has 4 O at 1.98 to 2.11 Å, and one In atom has moved 0.7 Å away from it.", "At a charge of +3 the defect can capture a hole from the valence-band top, which frees 1.31 eV. The atoms then move, by 2.9 amu^½ Å in mass-weighted distance, and give 1.18 eV to phonons, so the emission peaks at 0.13 eV. Of that relaxation, 0.29 eV is the correction for the cell's size, mostly for the ions' polarisation beyond it. The motion and its forces are only those within the cell. The two states' parabolas cross 0.00 eV up, which is the classical barrier to capture without light. Any error in HSE06's gap passes into these energies. With the atoms held, the captured hole's level lies near its band as the supercell's own run has that, which needn't be at the edge from which these energies count. So it may be mixed with that band's states, which would weaken the forces, and the phonons' energy, the Huang–Rhys factor and any emission's width aren't settled. This isn't the light of a transition within Pt's own d or f shells, which wasn't calculated. By these energies so much of what the capture frees goes to phonons that it would hardly give light, so its peak is only for information. The hole is taken from its band's edge, though by this method it first traps itself in this crystal, by 0.34 eV, which would lower the zero-phonon line by as much. In our tests of an earlier version of this method in GaN, emission peaks were 0.15 to 0.9 eV too low, or 4 to 26% of its gap.", "Where Pt has a partly filled d or f shell, its levels are less sure, since r²SCAN misplaces such a shell. No run was made at a charge of +1 and 0, so a deeper state there isn't ruled out. No run was made at a negative charge, since the search stops where PBEsol shows no level of the defect's own for more electrons, so such a state isn't ruled out. No search was made for a distortion that traps its electron on the host's atoms, and one so light is taken to stay free.", "These numbers aren't settled, and are only for information. In mid-gap the formation energy came out at 2.55 eV.", "With the Fermi level less than 0.66 eV above the valence-band top its energy is below zero, so it would form until it had pushed the Fermi level back.", "The size correction reaches 3.5 eV in the first supercell, so the energy at a charge of +4 and +3 is less sure. The charge +3 is stable by only 0.10 eV, which is within this method's error, so it may not be stable at all. HSE06 often makes so wide a gap too narrow, by a few tenths of an eV or, in the widest, by over 2 eV, so levels may lie further from one edge or both than is given, and one just inside the true gap may be missed. The edges' error also passes into the formation energies of charged states, and of those with a shallow or localised carrier.", "The chemical potentials rest on energies at 0 K in r²SCAN, by our DFT code, of the elements, the host and any competing phases, each relaxed within its symmetry and searched for lower magnetic states in small cells. Those phases were picked from lists of known and predicted crystals by earlier calculations and learned potentials' estimates, so one may have been missed. Unmeasured cells that seem to be only the host with a little of the guest weren't counted."], "on HSE06": ["Our DFT code then relaxed the perfect cell and three of the defect's structures in HSE06, on the same lattice. The perfect cell's atoms hardly moved. The valence-band top and the gap of 2.61 eV are HSE06's by our DFT code for the crystal's own cell, whose atoms were relaxed likewise, but on a k-mesh and with its symmetry kept. That hardly changed the gap.", "At each structure's end our DFT code searched for a lower electronic state, with the net spin free. The atoms were held in that search, so it can miss a state that is lower only once they have moved. For the states that count it found none more than 0.03 eV lower.", "With r²SCAN, VASP also relaxed the states that are stable or nearly so in a larger supercell, of 160 atoms whose images lie 14.4 Å apart, and corrected them likewise. That changed their energies by −0.41 eV at +4, −0.21 eV at +3 and +0.07 eV at +2. HSE06 wasn't run in that cell, and its energies at those charges are given the same changes. A still larger cell might move a level by up to as much again, either way. Any other charge takes the change of the nearest one that was repeated, or of that one's earlier structure where the larger cell chose another.", "As the Fermi level rises through the gap, the defect's charge goes from +4 to +2, then +1, then 0. (+4/+2) lies 1.27 eV above the valence-band top and 1.34 eV below the conduction-band bottom. It takes more than one electron at once, but there the charge +3 lies 0.10 eV higher, so near that a negative U isn't shown. (+2/+1) is shallow: no supercell had that charge, and a hydrogen-like model with a calculated band mass of 0.21 free-electron masses binds it by roughly 0.1 eV. (+1/0) is shallow: no supercell had that charge, and a hydrogen-like model with a calculated band mass of 0.21 free-electron masses binds it by roughly 0.026 eV. No negative state was found to be stable in the gap.", "Counting from the valence-band top, the study from r²SCAN's energies, in the same gap, has (+4/+3) at 1.31 eV; (+3/+2) at 1.50 eV; (+2/+1) shallow, about 0.1 eV from the conduction-band bottom by a hydrogen-like model; (+1/0) shallow, about 0.026 eV from the conduction-band bottom by a hydrogen-like model.", "At a charge of +4, it has 6 O at 2.03 to 2.09 Å. At a charge of +2, it has 4 O at 1.95 to 2.07 Å, and one In atom has moved 0.7 Å away from it.", "The defect's own relaxation in HSE06 gained 0.07 eV at +4, 0.05 eV at +3 and 0.05 eV at +2.", "The following capture's numbers are only for information, and aren't settled, since one of its two states isn't counted as stable. At a charge of +3 the defect can capture a hole from the valence-band top, which frees 1.36 eV. Of that relaxation, 0.33 eV is the correction for the cell's size, mostly for the ions' polarisation beyond it. The motion and its forces are only those within the cell. By the forces that set off that motion, the phonons' mean energy is 42 meV, and so the Huang–Rhys factor is 36. The two states' parabolas cross 0.00 eV up, which is the classical barrier to capture without light. Any error in HSE06's gap passes into these energies. This capture is at the level (+4/+3), 1.36 eV above the valence-band top and 1.24 eV below the conduction-band bottom. That isn't among the levels above, since the state at a charge of +3 misses being stable by 0.10 eV where it comes nearest. In that state, with one unpaired electron and 74% of the atoms' spin on one Pt and one O, it has 6 O at 2.05 to 2.49 Å.", "Where Pt has a partly filled d or f shell, its levels are less sure, since its starting structures and spins come from semilocal functionals, and a hybrid too can misplace such a shell. No run was made at a charge of +1 and 0, so a deeper state there isn't ruled out. No run was made at a negative charge, since the search stops where PBEsol shows no level of the defect's own for more electrons, so such a state isn't ruled out. No search was made for a distortion that traps its electron on the host's atoms, and one so light is taken to stay free.", "A shallow level's depth isn't the hybrid's own, since the model takes the mass and permittivity that the study in r²SCAN used. HSE06 often makes so wide a gap too narrow, by a few tenths of an eV or, in the widest, by over 2 eV, so levels may lie further from one edge or both than is given, and one just inside the true gap may be missed."], "on DD-RSH-CAM": ["Our DFT code then relaxed the perfect cell and three of the defect's structures in DD-RSH-CAM, on the same lattice. The perfect cell's atoms moved by up to 0.01 Å, which gained 0.03 eV, and the defect's structures were given the same moves beforehand. The valence-band top and the gap of 3.68 eV are DD-RSH-CAM's by our DFT code for the crystal's own cell, whose atoms were relaxed likewise, but on a k-mesh and with its symmetry kept. That hardly changed the gap. DD-RSH-CAM's share of exact exchange falls from 100% at short range to 23% at long range, which is the inverse of the crystal's electronic permittivity, and is half way between at 0.3 Å.", "At each structure's end our DFT code searched for a lower electronic state, with the net spin free. The atoms were held in that search, so it can miss a state that is lower only once they have moved. For the states that count it found none more than 0.03 eV lower.", "With r²SCAN, VASP also relaxed the states that are stable or nearly so in a larger supercell, of 160 atoms whose images lie 14.4 Å apart, and corrected them likewise. That changed their energies by −0.41 eV at +4, −0.21 eV at +3 and +0.07 eV at +2. DD-RSH-CAM wasn't run in that cell, and its energies at those charges are given the same changes. A still larger cell might move a level by up to as much again, either way. Any other charge takes the change of the nearest one that was repeated, or of that one's earlier structure where the larger cell chose another.", "As the Fermi level rises through the gap, the defect's charge goes from +4 to +2, then +1, then 0. (+4/+2) lies 1.94 eV above the valence-band top and 1.73 eV below the conduction-band bottom. It takes more than one electron at once (negative U), and there the charge +3 lies 0.13 eV higher. (+2/+1) is shallow: no supercell had that charge, and a hydrogen-like model with a calculated band mass of 0.21 free-electron masses binds it by roughly 0.1 eV. (+1/0) is shallow: no supercell had that charge, and a hydrogen-like model with a calculated band mass of 0.21 free-electron masses binds it by roughly 0.026 eV. No negative state was found to be stable in the gap.", "Counting from the valence-band top, the study from r²SCAN's energies, in HSE06's gap of 2.6 eV, has (+4/+3) at 1.31 eV; (+3/+2) at 1.50 eV; (+2/+1) shallow, about 0.1 eV from the conduction-band bottom by a hydrogen-like model; (+1/0) shallow, about 0.026 eV from the conduction-band bottom by a hydrogen-like model. That puts (+4/+3) 1.30 eV and (+3/+2) 1.11 eV below HSE06's conduction-band bottom.", "At a charge of +4, it has 6 O at 2.02 to 2.06 Å. At a charge of +2, it has 4 O at 1.95 to 2.05 Å, and one In atom has moved 0.7 Å away from it.", "The defect's own relaxation in DD-RSH-CAM gained 0.21 eV at +4, 0.12 eV at +3 and 0.12 eV at +2.", "The following capture's numbers are only for information, and aren't settled, since one of its two states isn't counted as stable. At a charge of +3 the defect can capture an electron from the conduction-band bottom, which frees 1.86 eV. Of that relaxation, 0.22 eV is the correction for the cell's size, mostly for the ions' polarisation beyond it. The motion and its forces are only those within the cell. An atom moves by 1.5 Å or more, even to the nearest copy of the final structure. By the forces that set off that motion, the phonons' mean energy is 43 meV, and so the Huang–Rhys factor is 43. The two states' parabolas cross 0.00 eV up, which is the classical barrier to capture without light. Any error in DD-RSH-CAM's gap passes into these energies. This capture is at the level (+3/+2), 1.82 eV above the valence-band top and 1.86 eV below the conduction-band bottom. That isn't among the levels above, since the state at a charge of +3 misses being stable by 0.13 eV where it comes nearest. In that state, with one unpaired electron and 77% of the atoms' spin on one Pt and one O, it has 5 O at 2.03 to 2.26 Å.", "Where Pt has a partly filled d or f shell, its levels are less sure, since its starting structures and spins come from semilocal functionals, and a hybrid too can misplace such a shell. No run was made at a charge of +1 and 0, so a deeper state there isn't ruled out. No run was made at a negative charge, since the search stops where PBEsol shows no level of the defect's own for more electrons, so such a state isn't ruled out. No search was made for a distortion that traps its electron on the host's atoms, and one so light is taken to stay free.", "A shallow level's depth isn't the hybrid's own, since the model takes the mass and permittivity that the study in r²SCAN used. In our tests on oxides of Zn, Cd or main-group metals, DD-RSH-CAM's gap was usually wider than the measured one, in nine of them by 0.7 eV on average. So this gap may be too wide, and levels may lie nearer one edge or both than is given."]}, "run_times": ["HSE06 single point, with a search for lower states, in our DFT code, 2 runs (80 to 81 atoms): 11 to 14 s each on one H100.", "HSE06 relaxation, with a search for lower states, in our DFT code (80 atoms): 13 s on one H200.", "HSE06 band edges of the host in our DFT code (40 atoms): 54 s on 16 vCPUs (AMD EPYC).", "HSE06 relaxation of the host's own cell in our DFT code (40 atoms): 105 s on 8 vCPUs (AMD EPYC).", "HSE06 band edges of the host in our DFT code (40 atoms): 225 s on 8 vCPUs (Intel Xeon).", "HSE06 relaxation, with a search for lower states, in our DFT code, 2 runs (81 atoms): 18 to 26 s each on one H100.", "HSE06 relaxation, with a search for lower states, in our DFT code (81 atoms): 1,224 s on 8 vCPUs (Intel Xeon).", "DD-RSH-CAM single point, with a search for lower states, in our DFT code, 2 runs (80 to 81 atoms): 432 to 454 s each on 8 vCPUs (AMD EPYC).", "DD-RSH-CAM relaxation, with a search for lower states, in our DFT code, 3 runs (80 to 81 atoms): 398 to 2,299 s each on 8 vCPUs (AMD EPYC, Intel Xeon).", "DD-RSH-CAM band edges of the host in our DFT code (40 atoms): 102 s on 16 vCPUs (AMD EPYC).", "DD-RSH-CAM relaxation of the host's own cell in our DFT code (40 atoms): 226 s on 8 vCPUs (Intel Xeon).", "DD-RSH-CAM band edges of the host in our DFT code (40 atoms): 318 s on 8 vCPUs (AMD EPYC).", "DD-RSH-CAM relaxation, with a search for lower states, in our DFT code (81 atoms): 33 s on one H200.", "DD-RSH-CAM relaxation, with a search for lower states, in our DFT code (81 atoms): 51 s on one H100.", "HSE06 single point of a reference in our DFT code (1 atoms): 17 s on 8 vCPUs (AMD EPYC).", "r²SCAN single point, with a search for lower states, in our DFT code, 4 runs (80 to 81 atoms): 59 to 97 s each on 8 vCPUs (AMD EPYC, Intel Xeon).", "r²SCAN single point of a reference in our DFT code (1 atoms): 3 s on 8 vCPUs (AMD EPYC).", "G₀W₀ of the host in our DFT code (40 atoms): 35 s on 16 vCPUs (AMD EPYC).", "G₀W₀ of a doped supercell in our DFT code, 2 runs (81 atoms): 273 to 623 s each on 16 vCPUs (AMD EPYC, Intel Xeon)."]}